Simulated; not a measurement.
{"formula": "YIr2", "space_group": "Fd-3m", "property": "relaxed structure and ground state", "method": {"name": "PBEsol", "program": "VASP 6.6.1", "in_general": "The crystal is relaxed with density functional theory in VASP, a plane-wave PAW code, using PBEsol, a GGA functional, with spin. DFT starts from a learned potential's guess (PET-MAD or PET-OMat) where that lies near the starting structure, and from the starting structure too where the guess goes far. A few collinear magnetic orders are tried wherever a moment survives, and the relaxation keeps the starting symmetry unless such an order lowers it. All this is at 0 K, for perfectly ordered crystals, without zero-point energy, spin–orbit coupling, a Hubbard U or long-range dispersion forces. VASP gives the energies, forces and stresses, and our own optimiser moves the atoms and the cell, with the stress corrected for the finite cutoff."}, "values": {"volume_Å3_per_atom": 17.52, "density_g_per_cm3": 14.95, "formation_energy_eV_per_atom": -0.789, "band_gap_eV": 0.0, "magnetic_order": "none"}, "structure": {"origin_choice": 2, "cell": {"a": 7.492}, "sites": [["Y", "8a", 0.125, 0.125, 0.125], ["Ir", "16d", 0.5, 0.5, 0.5]], "relaxed_in": "PBEsol", "starting_structure": "a measured one from the Crystallography Open Database", "before_relaxation": {"space_group": "Fd-3m", "origin_choice": 2, "cell": {"a": 7.5}, "sites": [["Y", "8a", 0.125, 0.125, 0.125], ["Ir", "16d", 0.5, 0.5, 0.5]]}}, "measured": ["Measured at an unlisted temperature: a = 7.500 Å (Compton and Matthias, Acta Crystallographica 12, 651, 1959; COD 2310885). The relaxed volume is 0.3% smaller."], "notes_on_the_results": {"notes": ["Relaxed YIr₂: space group Fd-3m, 6 atoms in the primitive cell, 17.52 Å³ per atom, 14.95 g/cm³", "Neighbours: Y has 12 Ir at 3.11 Å and 4 Y at 3.24 Å. Ir has 6 Ir at 2.65 Å and 6 Y at 3.11 Å [icosahedron].", "Formation energy: −0.789 eV per atom, from hcp Y (space group P6_3/mmc) and fcc Ir (space group Fm-3m).", "Magnetism: no moments. No lower state came from starting with parallel spins.", "Band gap (PBEsol): none, so it is a metal. The density of states at the Fermi level, averaged over about 0.1 eV, is 0.53 per eV per atom."]}, "run_times": {"this_calculation": ["VASP, PBEsol single point, 4 runs (6 atoms): from 19 s (4×4×4 k-mesh, spin-polarised, light settings) to 32 s (6×6×6 k-mesh, light settings) on 16 vCPUs, summing to 1.7 min.", "The learned potential PET-OMat, finite-difference Hessian to precondition DFT's relaxation (6 atoms): 12 s on 4 vCPUs (AMD EPYC).", "VASP, PBEsol relaxation (6 atoms, 6×6×6 k-mesh, 3 steps): 55 s on 16 vCPUs (AMD EPYC).", "VASP, PBEsol single point with band energies (6 atoms, 432 k-points, bands at 45 k-points): 1.8 min on 16 vCPUs (AMD EPYC).", "Together these used 70 vCPU-minutes."]}}